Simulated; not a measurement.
{"formula": "ScHf3Zr4N8", "space_group": "R-3m", "property": "Bader charges", "method": {"name": "r²SCAN, with Bader's analysis of the density", "program": "our DFT code", "known_error": "In our tests on over 100 crystals, our DFT code's and VASP's mean charges of an element differed by 0.01 e in the median, and by about 0.3 e at most, in perchlorates, where our DFT code's match a calculation with all the electrons."}, "notes": ["A Bader charge is not an oxidation state: in a salt it's usually smaller, and in an alloy it also counts how the atoms share the space.", "Our own script averages the atoms' charges, and gives any maximum of the density on a bond between two like atoms of a non-metal or metalloid to those atoms.", "Electrons between the atoms, as in an electride, count as an atom's unless the density has a maximum there.", "The values leave out spin–orbit coupling."], "values": {"mean_charges_e": {"Sc": 1.77, "Hf": 2.14, "Zr": 1.92, "N": -1.99}, "mean_basin_volumes_Å3": {"Sc": 8.7, "Hf": 10.9, "Zr": 11.7, "N": 12.6}}, "structure": {"cell": {"a": 6.426, "c": 15.826}, "sites": [["Sc", "3a", 0, 0, 0], ["Hf", "9e", 0.5, 0, 0], ["Zr", "3b", 0, 0, 0.5], ["Zr", "9d", 0.5, 0, 0.5], ["N", "6c", 0, 0, 0.2536], ["N", "18h", 0.166, 0.834, 0.5865]], "relaxed_in": "r²SCAN", "starting_structure": "a calculated one from the Alexandria database"}, "ground_state": {"method": "r²SCAN", "program": "our DFT code", "energy_above_hull_meV_per_atom": 31, "magnetic_order": "none"}, "run_times": {"this_property": ["Our DFT code, r²SCAN single point with Bader charges (16 atoms, 11×11×11 k-mesh): 19 s on 16 vCPUs (AMD EPYC)."]}}